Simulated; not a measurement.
{"formula": "BaCo3(CO3)4", "space_group": "R3", "property": "band gap", "method": {"name": "HSE06, without phonons or spin–orbit coupling", "program": "dft", "known_error": "In our tests on 44 magnetic insulators of 3d metals, HSE06 missed the measured gap, mostly an edge of absorption, by 0.7 eV on average, and was usually too wide."}, "notes": ["Whether the gap is direct is judged in the zone of the magnetic cell, which is twice as large as the crystal's primitive cell and folds its bands.", "Excitations within a partly filled d shell can absorb light far below this gap.", "The remaining notes are on the crystal's structure and ground state.", "r²SCAN+U can choose the wrong magnetic order, or give one to a crystal that really has none.", "With a U, an order of the d orbitals can distort a crystal far more than it really does."], "caution": "The crystal's structure or ground state is in some doubt; see the notes after the results.", "structure": {"cell": {"a": 9.68, "c": 8.149}, "sites": [["Ba", "3a", 0, 0, 0], ["Co", "9b", 0.0035, 0.5499, 0.0157], ["C", "3a", 0, 0, 0.5201], ["C", "9b", 0.1193, 0.3385, 0.8503], ["O", "9b", 0.0005, 0.8667, 0.5204], ["O", "9b", 0.0043, 0.5874, 0.5195], ["O", "9b", 0.0094, 0.2044, 0.2144], ["O", "9b", 0.1206, 0.4421, 0.4848]], "relaxed_in": "r²SCAN+U (U = 2.3 eV on Co)", "starting_structure": "a calculated one from the Alexandria database"}, "values": {"band_gap_eV": 4.62, "gap_type": "indirect, but nearly direct", "least_direct_gap_eV": 4.64, "sizes_of_the_largest_moments_within_atomic_spheres_μB": {"Co": 2.64}}, "ground_state": {"method": "r²SCAN+U", "program": "dft", "energy_above_hull_meV_per_atom": 58, "band_gap_eV": 3.37, "magnetic_order": "antiferromagnetic"}, "notes_on_the_results": {"notes": ["The remaining notes are on the crystal's structure and ground state.", "The crystal's relaxation began in space group R32 with 20 atoms in the primitive cell, and didn't keep that symmetry."]}, "run_times": {"this_property": ["HSE06 single point with band energies (40 atoms, 12 k-points, bands at 6 k-points, spin-polarised): 2.4 min on 16 vCPUs (AMD EPYC)."]}}